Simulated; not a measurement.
{"formula": "RbCaNpCl6", "space_group": "P-31c", "property": "magnetic ground state among collinear orders", "method": {"name": "r²SCAN+rVV10", "program": "dft", "known_error": "On compounds of Ce, Yb and the actinides in our tests, it told rightly whether a magnet has a net moment or is an antiferromagnet in 29 of 41, and gave moments to 30 of 43 that have no magnetic order."}, "notes": ["The moments are spins alone, and a site's is that within a sphere whose radius is about 0.4 of its atom's shortest bond.", "The values with spin–orbit coupling rest on a further run, with no atom moved and the spins started along c. All the others leave it out. A small change in an actinide's spin doesn't show that the coupling matters little.", "A partly filled 5f shell has several states in r²SCAN, and a calculation can end in one that is up to 0.1 eV per atom above the lowest, with another gap and another ranking of the magnetic orders.", "The moments on neptunium are the spins alone, without the orbital moment, which opposes the spin and is usually as large or larger. The real moments on neptunium, and their order, may be quite different, or they may vanish.", "r²SCAN puts the filled 5f levels of neptunium too high and the empty ones too low, so the real gap may be much wider than r²SCAN's, as it was by 1.5 to 2 eV in our tests of three dioxides.", "With spin–orbit coupling a gap in r²SCAN+rVV10 is usually too narrow, so it needn't be nearer the real one than the gap without."], "caution": "Some of these results are doubtful; see the notes after them.", "values": {"magnetic_order": "ferromagnetic", "kind_of_order_is_decided_in_this_method": false, "net_moment_μB_per_formula_unit": 4.0, "magnetisation_T": 0.16, "site_moments_μB": {"Np": 3.69}, "with_spin_orbit": {"sizes_of_spin_moments_μB": {"Np": 3.56}, "net_spin_moment_μB_per_formula_unit": 3.88}, "without_it_on_the_same_k_points": {"sizes_of_spin_moments_μB": {"Np": 3.69}, "net_spin_moment_μB_per_formula_unit": 4.0}, "list_of_orders_from_another_structure_or_filling": [{"order": "spins opposed in 2/3 of the Np–Np pairs at 7.25 Å and 2/3 at 7.81 Å", "energy_meV_per_magnetic_atom": -0.4}, {"order": "spins opposed in 2/3 of the Np–Np pairs at 7.25 Å and half at 7.81 Å", "energy_meV_per_magnetic_atom": -0.3}, {"order": "spins opposed in 2/3 of the Np–Np pairs at 7.25 Å and 1/3 at 7.81 Å", "energy_meV_per_magnetic_atom": -0.2}, {"order": "spins opposed in none of the Np–Np pairs at 7.25 Å and all at 7.81 Å", "energy_meV_per_magnetic_atom": 0.0}, {"order": "parallel spins", "energy_meV_per_magnetic_atom": 0}]}, "structure": {"cell": {"a": 7.215, "c": 13.296}, "sites": [["Rb", "2b", 0, 0, 0], ["Ca", "2c", "1/3", "2/3", 0.25], ["Np", "2d", "2/3", "1/3", 0.25], ["Cl", "12i", -0.0022, 0.3744, 0.6347]], "relaxed_in": "r²SCAN+rVV10", "starting_structure": "a calculated one from the Alexandria database"}, "ground_state": {"method": "r²SCAN+rVV10", "program": "dft", "energy_above_hull_meV_per_atom": 65}, "notes_on_the_results": {"notes": ["By their coarse meshes of k-points, the list's energies can be several meV off.", "The runs in the list of orders had another structure, spin state or filling of the orbitals than the ground state, so their energies don't measure the coupling of its spins.", "The magnetic order is undecided, since the lowest states are too close to rank with confidence. One of them has opposed spins and no net moment, and the values are for another. The spins lie 7.2 Å or more apart and hardly couple, so they would be paramagnetic at all but the lowest temperatures.", "This is the lowest state found from six collinear starts. The list's distances and energies, per Np, are from rougher runs with fewer k-points, on the structure to which parallel spins first relaxed. With the two compared states relaxed and with the full k-points, the best other state (spins opposed in none of the pairs at 7.25 Å and all at 7.81 Å) lies within 0.1 meV per Np of it. The list leaves out further states, from 0.0 up.", "Parallel spins gain 65 meV per Np by a distortion that changes the crystal's symmetry, to which an opposed order led, and the comparison allows for that. Much of that gain may come from another filling of the f orbitals, and not from the atoms' moves.", "A distortion to a lower symmetry strains the crystal by up to 0.9% and shifts atoms by up to 0.04 Å, which is averaged out in the structure that is given."]}}